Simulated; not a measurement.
{"material": "amorphous SiO₂/largely crystalline HfO₂ with an oxide layer of 75% Mo and 25% Ta", "family": "dipole layers between amorphous silica and largely crystalline hafnia", "design": {"dopant": "Ta", "codopant": "Mo", "share": 75}, "added_cations_1e14_per_cm2": {"Mo": 5.44, "Ta": 1.81}, "method": "Learned potentials made this structure. NEP89 quenched the two films, and PET-MAD relaxed them, and then, with every mass set to 25 u, melted the middle of the stack at 5000 K, held it at 3200 K for 4.5 ps, cooled it to 1400 K in 9 ps and then to 100 K, and relaxed it. r²SCAN at 500 eV (PAW, Γ point, dipole correction) then relaxed it for up to 12 steps, towards 0.12 eV/Å. Atoms tagged 0 stayed where the potentials put them, and those tagged 2 moved as one body. The undoped stacks' and crystalline oxides' values were calculated beforehand in the DFT code, with the same PAW files. A threshold shift is the vacuum step of a blank, which is the same stack with a layer of HfO₂, less this stack's.", "check_against_measurements": "This method missed its check: for six elements, differences between mean shifts were 0.32 V off, where 0.25 was allowed and predicting no change gives 0.44. That supports a large change's direction, and not its size. The other quantities are unchecked. No measured shift was compared for Mo.", "limits": "There is no silicon channel, gate metal or fixed charge, and the layer was put at the interface by hand. The potentials have no explicit long-range electrostatics. PET-MAD's energies favour large dipoles more than r²SCAN's do, so it probably exaggerates differences between layers. The slab's free faces can set its gap. The melt's height is fixed by an assumed volume for each oxide, which the added thickness mostly repeats.", "note": "This is one small glass. Its step scatters from glass to glass by 0.6 to 1.2 V, depending on the layer, so only the mean of many is a prediction. A state's shares are as the DFT code divides it among the atoms, and another division would give other shares.", "zero_of_the_shifts": "The blank only adds HfO₂ to HfO₂, which should shift nothing, yet its vacuum step lies 0.26 ± 0.05 V from that of the stack with no layer, for an unknown cause. So the zero of these shifts is unsure by about that much, and those from the blank were mostly more negative than the measured ones.", "threshold_shift_of_all_cells_V": {"mean": -0.42, "standard_error": 0.08, "cells": 127, "mean_from_the_stack_with_no_layer": -0.156}, "r2SCAN": {"vacuum_step_hafnia_less_silica_eV": -1.102, "slab_gap_eV": 2.352, "highest_filled_state_shares": {"O": 0.95, "Si": 0.0, "Hf": 0.04, "Mo": 0.0, "Ta": 0.0}, "lowest_empty_state_shares": {"O": 0.36, "Si": 0.0, "Hf": 0.03, "Mo": 0.61, "Ta": 0.0}, "threshold_shift_V": -0.069, "largest_force_left_eV_per_angstrom": 0.065, "dopants": {"Mo": {"effective_coordination_number": 3.86, "oxygen_bond_angstrom": 1.783, "share_of_its_oxygens_on_Si": 0.09, "share_of_its_oxygens_on_Hf": 0.32}, "Ta": {"effective_coordination_number": 4.87, "oxygen_bond_angstrom": 1.928, "share_of_its_oxygens_on_Si": 0.18, "share_of_its_oxygens_on_Hf": 0.64}}, "Si_O_Si_bridges": 46, "oxygens_on_one_Si": 4, "O_O_bonds": 0}, "structure_from_the_learned_potentials": {"cell_angstrom": [10.5, 10.5, 31.0], "elements": "O O O O O Si Si O O O O O O O Si O O Si O O O Si Si Si Si O O Si O O O Si O Si O O O O O O O Si O O O Si O Si O O Si Si O O Si O Si O O Si Si O O O Si O Si O O Si O Si Hf Hf Hf Hf Hf O O O O Hf O O Hf O Hf Hf Hf O O O O Hf O Hf O O O O O O O O O O O O O O O Hf Hf O Hf O Hf O O O Hf O Hf O O O O Hf O Hf O Hf Hf Hf O O O O O O O O O Hf O O O O Mo O O Ta O O Mo O O O O O O Ta O O Mo O Mo O O Mo O O O Mo O", "tags": "1110111100111110000111101000101100000110110110000100000100101100011000012121212121222121221112221112222122112112122122121111221111112122122122111111111111111111111111111111111", "positions_angstrom": [[3.104, 8.69, 12.818], [2.232, 7.575, 10.576], [2.187, 4.713, 10.252], [6.349, 4.383, 5.965], [7.037, 8.903, 9.561], [3.092, 7.319, 11.93], [1.898, 4.684, 11.852], [4.637, 7.148, 11.478], [3.03, 7.819, 6.318], [0.044, 4.913, 8.696], [10.276, 0.364, 10.043], [8.125, 4.006, 12.175], [8.093, 9.653, 12.034], [5.826, 4.991, 11.504], [3.698, 9.999, 12.025], [4.617, 9.996, 6.486], [5.6, 1.878, 5.972], [1.66, 4.864, 8.752], [2.139, 3.711, 7.72], [4.78, 0.24, 19.682], [7.362, 7.236, 11.512], [6.593, 3.619, 11.749], [2.469, 8.837, 9.603], [7.954, 4.515, 6.23], [6.013, 6.478, 10.979], [3.749, 8.804, 8.666], [10.024, 2.492, 7.651], [2.183, 3.877, 6.099], [6.448, 2.73, 10.386], [4.959, 3.397, 8.045], [5.449, 3.21, 16.023], [9.541, 3.459, 11.665], [3.728, 3.622, 5.669], [8.817, 10.15, 6.366], [9.662, 0.844, 5.634], [1.021, 2.878, 5.504], [1.15, 9.013, 8.664], [2.909, 3.534, 12.383], [6.217, 6.429, 9.377], [2.187, 6.271, 8.157], [0.298, 4.397, 12.064], [3.04, 2.16, 11.532], [5.723, 0.973, 8.444], [9.495, 8.42, 10.124], [2.853, 10.048, 10.618], [6.803, 7.678, 8.516], [1.872, 5.429, 5.69], [10.202, 9.527, 9.148], [5.679, 7.827, 7.347], [3.447, 0.997, 12.581], [5.149, 3.364, 6.417], [10.038, 2.383, 6.023], [9.385, 9.998, 7.867], [8.171, 4.303, 7.845], [5.798, 0.552, 6.862], [3.985, 2.208, 10.219], [9.48, 3.697, 8.593], [8.848, 3.365, 5.483], [9.738, 1.933, 12.222], [4.233, 8.568, 7.152], [8.034, 8.576, 10.836], [9.306, 3.194, 10.089], [7.244, 10.468, 6.482], [8.555, 5.945, 5.713], [9.135, 7.288, 6.432], [1.531, 1.916, 10.993], [5.291, 2.333, 9.265], [8.223, 7.359, 7.791], [0.26, 7.228, 6.61], [1.817, 6.752, 6.645], [8.934, 8.699, 5.631], [0.31, 0.974, 11.407], [0.867, 1.297, 25.081], [4.771, 4.96, 21.33], [3.461, 3.047, 23.996], [10.215, 8.217, 21.365], [8.71, 6.547, 23.972], [3.832, 3.114, 21.829], [2.345, 4.795, 23.7], [8.864, 4.951, 19.79], [7.59, 4.798, 23.688], [7.538, 3.397, 19.754], [4.832, 3.051, 25.469], [7.274, 10.041, 25.506], [6.126, 1.295, 25.092], [6.337, 2.47, 21.174], [3.462, 6.548, 23.993], [2.799, 9.807, 19.19], [8.708, 10.046, 23.971], [2.019, 3.044, 25.517], [3.431, 5.159, 19.841], [2.265, 1.258, 19.716], [3.819, 8.102, 19.736], [6.127, 4.796, 25.089], [10.076, 3.046, 25.447], [0.871, 4.794, 25.082], [4.057, 10.206, 17.522], [10.282, 6.387, 16.6], [8.089, 2.919, 15.158], [4.872, 1.303, 23.51], [4.872, 8.297, 23.509], [7.275, 6.547, 25.503], [2.017, 6.547, 25.509], [8.701, 3.088, 21.671], [7.591, 8.296, 23.685], [10.119, 1.3, 23.491], [1.423, 8.694, 20.437], [6.06, 6.775, 21.33], [10.119, 8.301, 23.492], [10.0, 1.335, 20.294], [6.222, 4.797, 19.868], [6.128, 8.294, 25.087], [7.495, 6.702, 19.81], [7.275, 3.048, 25.505], [0.871, 8.298, 25.08], [3.559, 6.575, 21.892], [3.46, 10.05, 23.992], [4.831, 10.05, 25.464], [0.901, 6.327, 21.295], [2.016, 10.047, 25.513], [6.243, 10.158, 18.359], [8.88, 6.592, 21.838], [7.998, 0.976, 21.317], [3.671, 10.019, 21.865], [10.078, 6.548, 25.447], [4.831, 6.548, 25.469], [1.378, 6.476, 18.559], [5.228, 8.647, 21.321], [8.858, 8.584, 16.906], [10.473, 7.998, 17.857], [6.62, 8.672, 19.65], [10.008, 4.839, 21.426], [8.708, 3.048, 23.972], [4.717, 1.305, 21.433], [2.343, 1.299, 23.697], [10.119, 4.795, 23.495], [3.537, 7.89, 15.736], [2.346, 8.3, 23.699], [4.869, 4.801, 23.51], [7.479, 1.087, 19.422], [10.075, 10.052, 25.446], [7.59, 1.296, 23.694], [10.034, 1.006, 15.201], [7.357, 7.51, 16.263], [6.866, 8.1, 14.253], [2.371, 6.042, 12.598], [6.102, 8.865, 16.844], [1.421, 9.351, 17.858], [9.574, 10.468, 13.865], [8.077, 3.212, 17.795], [7.742, 0.752, 16.915], [6.51, 9.664, 13.429], [7.759, 0.46, 14.06], [10.31, 3.656, 16.191], [3.783, 9.566, 15.771], [2.352, 10.283, 15.234], [0.476, 10.355, 12.569], [6.334, 10.34, 21.787], [5.091, 10.221, 14.563], [0.925, 3.426, 20.948], [6.823, 5.483, 15.14], [2.447, 6.706, 20.138], [9.686, 8.899, 14.422], [9.025, 9.83, 21.819], [0.809, 2.272, 19.587], [7.224, 6.455, 17.915], [0.802, 4.903, 16.948], [1.134, 3.697, 18.431], [2.205, 5.002, 16.044], [8.934, 2.022, 16.756], [5.308, 9.798, 11.906], [9.354, 7.816, 19.567], [5.976, 3.084, 13.166], [6.542, 3.762, 14.872], [10.264, 1.622, 17.87]]}, "structure_after_r2SCAN": {"cell_angstrom": [10.5, 10.5, 31.0], "elements": "O O O O O Si Si O O O O O O O Si O O Si O O O Si Si Si Si O O Si O O O Si O Si O O O O O O O Si O O O Si O Si O O Si Si O O Si O Si O O Si Si O O O Si O Si O O Si O Si Hf Hf Hf Hf Hf O O O O Hf O O Hf O Hf Hf Hf O O O O Hf O Hf O O O O O O O O O O O O O O O Hf Hf O Hf O Hf O O O Hf O Hf O O O O Hf O Hf O Hf Hf Hf O O O O O O O O O Hf O O O O Mo O O Ta O O Mo O O O O O O Ta O O Mo O Mo O O Mo O O O Mo O", "tags": "1110111100111110000111101000101100000110110110000100000100101100011000012121212121222121221112221112222122112112122122121111221111112122122122111111111111111111111111111111111", "positions_angstrom": [[3.11, 8.611, 12.806], [2.223, 7.541, 10.554], [2.191, 4.664, 10.244], [6.349, 4.383, 5.965], [7.042, 8.879, 9.589], [3.082, 7.254, 11.903], [1.903, 4.616, 11.844], [4.621, 7.064, 11.439], [3.03, 7.819, 6.318], [0.044, 4.913, 8.696], [10.255, 0.345, 10.067], [8.13, 3.959, 12.183], [8.124, 9.497, 12.13], [5.839, 4.922, 11.522], [3.736, 9.925, 12.044], [4.617, 9.996, 6.486], [5.6, 1.878, 5.972], [1.66, 4.864, 8.752], [2.139, 3.711, 7.72], [4.406, -0.349, 19.778], [7.356, 7.165, 11.493], [6.615, 3.548, 11.734], [2.469, 8.819, 9.606], [7.954, 4.515, 6.23], [6.007, 6.402, 10.959], [3.749, 8.804, 8.666], [10.024, 2.492, 7.651], [2.183, 3.877, 6.099], [6.466, 2.712, 10.34], [4.959, 3.397, 8.045], [5.266, 2.804, 15.902], [9.543, 3.406, 11.664], [3.728, 3.622, 5.669], [8.817, 10.15, 6.366], [9.662, 0.844, 5.634], [1.021, 2.878, 5.504], [1.15, 9.013, 8.664], [2.92, 3.474, 12.378], [6.222, 6.403, 9.356], [2.187, 6.271, 8.157], [0.31, 4.331, 12.064], [3.062, 2.08, 11.565], [5.723, 0.973, 8.444], [9.502, 8.396, 10.114], [2.885, 10.0, 10.642], [6.803, 7.678, 8.516], [1.872, 5.429, 5.69], [10.202, 9.527, 9.148], [5.679, 7.827, 7.347], [3.509, 0.925, 12.61], [5.149, 3.364, 6.417], [10.038, 2.383, 6.023], [9.385, 9.998, 7.867], [8.171, 4.303, 7.845], [5.798, 0.552, 6.862], [3.989, 2.167, 10.233], [9.48, 3.697, 8.593], [8.848, 3.365, 5.483], [9.715, 1.891, 12.227], [4.233, 8.568, 7.152], [8.05, 8.51, 10.849], [9.31, 3.181, 10.082], [7.244, 10.468, 6.482], [8.555, 5.945, 5.713], [9.135, 7.288, 6.432], [1.543, 1.792, 11.091], [5.281, 2.324, 9.262], [8.223, 7.359, 7.791], [0.26, 7.228, 6.61], [1.817, 6.752, 6.645], [8.934, 8.699, 5.631], [0.27, 0.902, 11.468], [0.532, 0.636, 25.207], [4.482, 4.268, 21.42], [3.127, 2.387, 24.122], [9.858, 7.549, 21.475], [8.375, 5.886, 24.099], [3.488, 2.459, 21.954], [2.01, 4.135, 23.826], [8.555, 4.317, 19.907], [7.255, 4.137, 23.814], [7.254, 2.743, 19.846], [4.498, 2.391, 25.595], [6.94, 9.381, 25.632], [5.792, 0.635, 25.218], [5.983, 1.845, 21.259], [3.128, 5.888, 24.119], [2.468, 9.136, 19.3], [8.373, 9.386, 24.098], [1.684, 2.384, 25.643], [3.155, 4.523, 19.96], [1.882, 0.526, 19.949], [3.492, 7.451, 19.898], [5.792, 4.136, 25.215], [9.742, 2.386, 25.574], [0.536, 4.134, 25.209], [3.792, 9.391, 17.655], [10.25, 5.72, 16.644], [7.946, 2.43, 15.299], [4.537, 0.643, 23.636], [4.537, 7.637, 23.635], [6.941, 5.886, 25.63], [1.682, 5.887, 25.636], [8.34, 2.467, 21.816], [7.256, 7.636, 23.811], [9.784, 0.64, 23.617], [1.085, 8.006, 20.543], [5.727, 6.098, 21.422], [9.785, 7.64, 23.619], [9.539, 0.831, 20.327], [5.932, 4.148, 19.92], [5.794, 7.634, 25.214], [7.156, 6.038, 19.862], [6.94, 2.388, 25.632], [0.536, 7.637, 25.206], [3.24, 5.891, 22.028], [3.125, 9.39, 24.118], [4.496, 9.39, 25.59], [0.566, 5.676, 21.445], [1.681, 9.387, 25.639], [5.903, 9.522, 18.524], [8.546, 5.946, 21.966], [7.65, 0.328, 21.428], [3.359, 9.35, 21.995], [9.743, 5.888, 25.573], [4.496, 5.888, 25.595], [1.087, 5.749, 18.73], [4.9, 7.969, 21.472], [8.721, 7.848, 16.821], [10.213, 7.285, 17.959], [6.252, 8.023, 19.763], [9.669, 4.18, 21.562], [8.373, 2.387, 24.099], [4.374, 0.658, 21.552], [2.009, 0.639, 23.824], [9.784, 4.135, 23.621], [3.662, 7.269, 15.534], [2.011, 7.64, 23.825], [4.535, 4.141, 23.636], [7.085, 0.438, 19.517], [9.74, 9.392, 25.572], [7.256, 0.636, 23.82], [9.942, 0.496, 15.257], [7.095, 6.958, 16.263], [6.739, 7.696, 14.254], [2.36, 5.986, 12.574], [5.93, 8.408, 16.854], [1.136, 8.639, 17.951], [9.508, 10.015, 13.858], [8.005, 2.533, 17.959], [7.724, 0.11, 17.019], [6.42, 9.325, 13.54], [7.697, -0.014, 14.267], [10.263, 3.002, 16.326], [3.759, 8.936, 15.818], [2.28, 9.589, 15.339], [0.392, 10.217, 12.57], [5.995, 9.691, 21.882], [5.0, 9.846, 14.67], [0.579, 2.76, 21.145], [6.78, 5.046, 15.179], [2.134, 6.05, 20.325], [9.736, 8.431, 14.313], [8.697, 9.192, 21.915], [0.502, 1.633, 19.743], [6.911, 5.934, 17.957], [0.727, 4.25, 17.11], [0.918, 3.043, 18.641], [2.186, 4.305, 16.29], [8.869, 1.389, 16.853], [5.337, 9.686, 11.951], [9.02, 7.154, 19.653], [6.01, 2.853, 13.082], [6.484, 3.328, 14.874], [10.19, 0.92, 17.952]]}, "run_times": ["melt and quench of 2 cells with the learned potential PET-MAD, 64 runs (175 atoms): 2,414 to 6,155 s each on 4 vCPUs (AMD EPYC, Intel Xeon).", "r²SCAN relaxation, 128 runs (175 atoms): 132 to 1,248 s each on 16 vCPUs (AMD EPYC, Intel Xeon).", "HSE06 single point, 4 runs (175 atoms): 655 to 1,782 s each on 16 vCPUs (AMD EPYC, Intel Xeon)."]}